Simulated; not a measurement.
{"formula": "ZnP2N4", "space_group": "R-3", "property": "relaxed structure and formation energy", "method": {"name": "r²SCAN", "program": "dft", "known_error": "On compounds other than oxides and halides in our tests, it missed measured formation enthalpies by 0.06 eV per atom and volumes by 1.6% on average. Its competing phases and elements may have used any of our builds. Put on one zero, their energies agreed within 0.13 meV per atom in nine of ten, but about one magnetic run in fifty ended in another state."}, "notes": ["A learned potential took the relaxation's first steps, and DFT finished it. No distortion of lower symmetry was looked for, except any that an order of spins or orbitals brings, so the crystal may be unstable against one.", "The hull is built from a list of measured and predicted phases of these elements, in the same method. Most of those were relaxed by a learned potential and then loosely by DFT, which in a few left the potential's cell as it was.", "A label such as P1 counts that element's sites, in the structure's order.", "The formation energy is relative to hcp Zn, black P (measured enthalpies usually start from red P or else from white P, which lies higher) and N₂ molecules.", "Our list of phases has no other structure of this formula, so none was compared.", "The gap in r²SCAN is typically 20 to 30% too narrow, by our tests."], "values": {"formation_energy_eV_per_atom": -0.569, "energy_above_hull_meV_per_atom": 0, "cohesive_energy_eV_per_atom": 4.48, "band_gap_eV": 4.98, "gap_is_direct": false, "least_direct_gap_eV": 5.05, "density_g_per_cm3": 4.12, "volume_Å3_per_atom": 10.56, "magnetic_order": "none", "dimensions_of_bonding": 3, "is_polar": false, "nearest_neighbours_Å": {"P–N": 1.62, "Zn–N": 1.97}, "neighbours": {"Zn": "4 N (2 at 1.97, 1 at 2.00 and 1 at 2.03 Å) [ZnN₄ tetrahedron, angles 102 to 117°]", "P1 and P2": "4 N at 1.62 to 1.65 Å", "N1, N2, N3 and N4": "2 P at 1.62 to 1.65 Å (125 to 141° apart) and 1 Zn at 1.97 to 2.03 Å"}, "shortest_distances_of_other_pairs_Å": {"Zn–Zn": 3.89}, "lowest_mixture_of_other_formulas": [{"formula": "P3N5", "space_group": "C2/c", "share_of_atoms": 0.571, "formation_energy_eV_per_atom": -0.421, "structure_is_from": "the Materials Project"}, {"formula": "Zn2PN3", "space_group": "Cmc2_1", "share_of_atoms": 0.429, "formation_energy_eV_per_atom": -0.546, "structure_is_from": "the Materials Project"}], "energy_above_that_mixture_meV_per_atom": -95}, "structure": {"cell": {"a": 13.271, "c": 8.724}, "sites": [["Zn", "18f", 0.0179, 0.2123, 0.2548], ["P", "18f", 0.004, 0.2024, 0.9173], ["P", "18f", 0.0223, 0.2147, 0.584], ["N", "18f", 0.0031, 0.6509, 0.7524], ["N", "18f", 0.0613, 0.194, 0.7537], ["N", "18f", 0.0886, 0.2122, 0.0568], ["N", "18f", 0.1069, 0.2172, 0.4462]], "relaxed_in": "r²SCAN", "before_relaxation": {"source": "a guess, made by putting other elements into another crystal's structure, and relaxing or resizing it with learned potentials", "space_group": "R-3", "cell": {"a": 13.267, "c": 8.717}, "sites": [["Zn", "18f", 0.0165, 0.2115, 0.2546], ["P", "18f", 0.0034, 0.2022, 0.9174], ["P", "18f", 0.022, 0.2145, 0.5837], ["N", "18f", 0.0029, 0.651, 0.7528], ["N", "18f", 0.0611, 0.1942, 0.7537], ["N", "18f", 0.0883, 0.2126, 0.0567], ["N", "18f", 0.1067, 0.2175, 0.446]]}}, "notes_on_the_results": {"notes": ["Through its 4 N, Zn shares corners with 8 P. Through its 4 N, each P shares corners with 4 Zn and 4 P (P–N–P 125 to 141°).", "The relaxed crystal is itself among the listed phases, one built by analogy with a form of BeP₂N₄.", "No moments survive from a start with parallel spins.", "The band gap is indirect, from a point near k = (0.07, −0.03, 0.7) to a point near k = (0.07, 0.67, 0.2). The least direct gap lies at the zone-boundary point k = (0.5, 0.5, 0). Here k is in the reciprocal axes of the conventional cell."]}, "run_times": {"relaxation_and_ground_state": ["The learned potential PET-MAD, first guess at the structure, which DFT may not use (42 atoms): 11 s on 4 vCPUs (Intel Xeon).", "r²SCAN single point, 2 runs (42 atoms): 10 s (3×3×3 k-mesh, spin-polarised) and 15 s (5×5×5 k-mesh) on 16 vCPUs (AMD EPYC).", "r²SCAN relaxation (42 atoms, 3×3×3 k-mesh, 5 steps): 11 s on 16 vCPUs (AMD EPYC).", "r²SCAN single point with band energies, 2 runs (42 atoms, 3×3×3 k-mesh): 17 s (bands at 47 k-points) and 32 s (bands at 76 k-points) on 16 vCPUs (AMD EPYC).", "Together these used 23 vCPU-minutes."]}}